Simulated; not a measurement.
{"formula": "CuSiO3·H2O", "space_group": "R-3", "property": "the elastic constants, and the bulk, shear and Young's moduli", "method": {"name": "small strains, starting from the crystal as relaxed in PBEsol", "program": "our DFT code", "run_in": "PBEsol", "as_run": ["Our DFT code strained the relaxed crystal, in PBEsol."], "in_general": "The cell is strained slightly along each independent direction, its atoms are relaxed, and the elastic constants are read from the stresses, in the ground state's own method and magnetic order. The moduli are Hill's means for a dense polycrystal at 0 K. They say how a perfect crystal gives at first, and nothing of when it yields or breaks. Our DFT code, VASP or ABINIT gives the forces and stresses, and our own scripts fit the constants to them. Outside our DFT code they also relax the atoms, and they correct VASP's stress for its cutoff."}, "notes": ["Our DFT code strained the relaxed crystal, in PBEsol."], "structure": {"cell": {"a": 14.571, "c": 7.732}, "sites": [["Cu", "18f", 0.0013, 0.4056, 0.4314], ["H", "18f", 0.0277, 0.1511, 0.9661], ["H", "18f", 0.0606, 0.886, 0.1903], ["Si", "18f", 0.0401, 0.8233, 0.5428], ["O", "18f", 0.0176, 0.7168, 0.4378], ["O", "18f", 0.0472, 0.8668, 0.0666], ["O", "18f", 0.0662, 0.5584, 0.3841], ["O", "18f", 0.0733, 0.1808, 0.4139]], "relaxed_in": "PBEsol", "starting_structure": "a measured one from the Crystallography Open Database"}, "values": {"bulk_modulus_in_GPa": 93, "shear_modulus_in_GPa": 41, "Young's_modulus_in_GPa": 107}, "notes_on_the_results": {"notes": ["Elastic constants in GPa (atoms relaxed under strains of about 1%, x along a and y in the plane of a and b): C₁₁ = 151, C₁₂ = 69.8, C₁₃ = 58.0, C₃₃ = 166, C₄₄ = 39.4, C₁₄ = 10.6, C₁₅ = 4.8.", "A polycrystal, by Hill's mean: bulk modulus 93.3 GPa, shear modulus 40.9 GPa, Young's modulus 107 GPa, Poisson's ratio 0.31."]}, "run_times": {"this_calculation": ["Our DFT code, PBEsol relaxation in a fixed cell for the elastic constants, 5 runs (96 atoms, 81 k-points, spin-polarised): from 87 s (1 step) to 5.5 min (6 steps) on 16 vCPUs, summing to 19 min.", "Our DFT code, PBEsol single point for the elastic constants (96 atoms, 81 k-points, spin-polarised): 27 s on 16 vCPUs (AMD EPYC).", "Together these used 5.1 vCPU-hours."]}}